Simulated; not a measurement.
{"formula": "BiZn2ScO6", "space_group": "R3", "property": "infrared spectrum", "method": {"name": "r²SCAN, from the harmonic vibrations at Γ and the Born charges", "program": "dft", "known_error": "In our tests of r²SCAN on 200 measured infrared and Raman lines of 41 crystals, half of the frequencies were within 1.6% and nine in ten within 7%, soft ones worst, but no intensity was compared with a measurement."}, "notes": ["By symmetry, the optical modes are 9A + 9E, seen in both Raman and infrared spectra.", "Only a few kinds of bond are examined in naming a mode's motion, so it may also stretch others.", "The lines are at their harmonic, transverse frequencies. Stability away from Γ wasn't calculated. Intensities are areas, averaged over directions and for a mole of the formula as it's written. A relative one has the largest as 100. Brackets give the direction of the field that is absorbed. Only the main shares of the kinetic energy are given.", "r²SCAN can greatly overstate the polar distortion of a salt of Pb or Bi, and the frequencies and the static permittivity may then be well off.", "The values leave out spin–orbit coupling.", "The remaining notes are on the crystal's structure and ground state.", "The gap of an oxide of Zn, Cd, In or tetravalent Sn in r²SCAN is often half the real one."], "structure": {"cell": {"a": 5.319, "c": 14.277}, "sites": [["Bi", "3a", 0, 0, 0], ["Zn", "3a", 0, 0, 0.2152], ["Zn", "3a", 0, 0, 0.7145], ["Sc", "3a", 0, 0, 0.497], ["O", "9b", 0.0047, 0.3064, 0.5977], ["O", "9b", 0.0034, 0.6976, 0.0974]], "relaxed_in": "r²SCAN", "starting_structure": "a calculated one from the Alexandria database"}, "values": {"infrared_active_lines": 18, "strongest_line_cm-1": 377, "its_intensity_km_per_mol": 3064, "total_intensity_km_per_mol": 8346, "highest_polar_longitudinal_frequency_cm-1": 653, "lines": [{"frequency_cm-1": 101, "symmetry": "A (∥ c)", "relative_intensity": 0, "raman_active": true, "kinetic_energy": "Zn 83%"}, {"frequency_cm-1": 131, "symmetry": "A (∥ c)", "relative_intensity": 11, "raman_active": true, "kinetic_energy": "Zn 72%, O 17%", "motion": "stretches Zn–O"}, {"frequency_cm-1": 132, "symmetry": "E (⊥ c)", "relative_intensity": 7, "raman_active": true, "kinetic_energy": "Zn 55%, O 42%", "motion": "stretches Zn–O"}, {"frequency_cm-1": 183, "symmetry": "E (⊥ c)", "relative_intensity": 1, "raman_active": true, "kinetic_energy": "Zn 58%, Bi 28%"}, {"frequency_cm-1": 213, "symmetry": "E (⊥ c)", "relative_intensity": 16, "raman_active": true, "kinetic_energy": "O 60%, Zn 19%"}, {"frequency_cm-1": 223, "symmetry": "A (∥ c)", "relative_intensity": 38, "raman_active": true, "kinetic_energy": "O 67%, Bi 18%"}, {"frequency_cm-1": 258, "symmetry": "E (⊥ c)", "relative_intensity": 3, "raman_active": true, "kinetic_energy": "O 65%, Sc 24%"}, {"frequency_cm-1": 291, "symmetry": "A (∥ c)", "relative_intensity": 2, "raman_active": true, "kinetic_energy": "Sc 66%"}, {"frequency_cm-1": 296, "symmetry": "E (⊥ c)", "relative_intensity": 7, "raman_active": true, "kinetic_energy": "Sc 41%, O 30%, Zn 21%"}, {"frequency_cm-1": 372, "symmetry": "A (∥ c)", "relative_intensity": 0, "raman_active": true, "kinetic_energy": "O 91%"}, {"frequency_cm-1": 377, "symmetry": "E (⊥ c)", "relative_intensity": 100, "raman_active": true, "kinetic_energy": "O 84%", "motion": "stretches Zn–O"}, {"frequency_cm-1": 445, "symmetry": "E (⊥ c)", "relative_intensity": 23, "raman_active": true, "kinetic_energy": "O 96%", "motion": "stretches Zn–O"}, {"frequency_cm-1": 447, "symmetry": "A (∥ c)", "relative_intensity": 3, "raman_active": true, "kinetic_energy": "O 100%", "motion": "stretches Zn–O"}, {"frequency_cm-1": 489, "symmetry": "A (∥ c)", "relative_intensity": 22, "raman_active": true, "kinetic_energy": "O 96%", "motion": "stretches Sc–O and Zn–O"}, {"frequency_cm-1": 503, "symmetry": "E (⊥ c)", "relative_intensity": 8, "raman_active": true, "kinetic_energy": "O 98%", "motion": "stretches Sc–O"}, {"frequency_cm-1": 535, "symmetry": "A (∥ c)", "relative_intensity": 14, "raman_active": true, "kinetic_energy": "O 97%", "motion": "stretches Zn–O"}, {"frequency_cm-1": 580, "symmetry": "E (⊥ c)", "relative_intensity": 16, "raman_active": true, "kinetic_energy": "O 97%"}, {"frequency_cm-1": 642, "symmetry": "A (∥ c)", "relative_intensity": 0, "raman_active": true, "kinetic_energy": "O 100%", "motion": "stretches Sc–O"}]}, "ground_state": {"method": "r²SCAN", "program": "dft", "energy_above_hull_meV_per_atom": 32, "magnetic_order": "none"}, "notes_on_the_results": {"notes": ["The Born charges, as means over directions and each element's atoms, are 4.84 for Bi, 2.33 for Zn, 4.34 for Sc and −2.31 for O. A line's dipole needn't follow from the mean Born charges, since their principal values run from −3.22 to −1.59 for O."]}, "run_times": {"this_property": ["r²SCAN DFPT Γ-point phonons, permittivity and Born charges with their ground state (10 atoms, 5×5×5 k-mesh, further k-points of its own for the field's response): 38 s on 16 vCPUs (Intel Xeon)."]}}